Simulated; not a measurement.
{"formula": "Y2WO6", "space_group": "P2_12_12_1", "property": "electronic permittivity and Born charges", "method": {"name": "HSE06 perturbation theory, with the ions held, on the structure from r²SCAN", "program": "dft", "known_error": "In our tests of HSE06 on 19 crystals without moments, the electronic permittivity was typically 2% from the measured one, and at worst 35% too low."}, "notes": ["Those differ slightly, which adds to the error of any difference between the runs, and can by itself fail a check.", "The indices and the reflectance, at normal incidence, hold well below the gap and above the vibrations, and the polarisability is by Clausius and Mossotti's relation. A single permittivity is a mean over directions, and the single index and the reflectance follow from the mean electronic permittivity. The principal indices are listed lowest first, and the birefringence is their spread.", "Tensors have x along a and y in the plane of a and b, and a Born tensor is that of the atom at its site's listed position, with a row for each direction of the field. An element's sites are numbered in the structure's order.", "The structure's stability wasn't tested in HSE06.", "The values leave out spin–orbit coupling.", "The remaining notes are on the crystal's structure and ground state.", "A real form can lie above another if it is made at high pressure or temperature. DFT can also misrank two forms, as r²SCAN puts rutile above anatase, and hcp Co above bcc.", "In a wide-gap oxide of Ti, V, Nb, Ta, Mo or W, the gap in r²SCAN is typically 0 to 15% below the measured edge of absorption, by our tests."], "caution": "Some of these results are doubtful; see the notes after them.", "values": {"electronic_permittivity": 4.06, "refractive_index": 2.01, "principal_refractive_indices": [2.004, 2.007, 2.033], "birefringence": 0.029, "reflectance_below_the_gap": 0.113, "electronic_polarisability_Å3_per_formula_unit": 14.1, "electronic_permittivity_tensor": [[4.13, 0, 0], [0, 4.02, 0], [0, 0, 4.03]], "born_charges_e": [{"site": "Y1", "mean": 3.84, "tensor": [[3.73, 0.17, 0.03], [0.05, 3.73, -0.04], [0.3, -0.12, 4.05]]}, {"site": "Y2", "mean": 4.19, "tensor": [[4.4, -0.06, -0.17], [0.2, 4.35, 0.1], [-0.29, 0.25, 3.81]]}, {"site": "W", "mean": 6.84, "tensor": [[7.13, -0.13, -0.28], [0.02, 6.53, -0.37], [-0.07, -0.12, 6.85]]}, {"site": "O1", "mean": -2.59, "tensor": [[-2.36, 0.29, 0.94], [0.29, -3.3, -1.04], [0.8, -0.83, -2.1]]}, {"site": "O2", "mean": -2.43, "tensor": [[-2.36, 0.72, -1.19], [0.81, -1.64, 0.34], [-1.27, 0.29, -3.3]]}, {"site": "O3", "mean": -2.45, "tensor": [[-3.05, 1.21, -0.39], [1.21, -2.26, 0.38], [-0.28, 0.44, -2.05]]}, {"site": "O4", "mean": -2.35, "tensor": [[-1.84, -0.85, 0.02], [-0.99, -2.54, 0.73], [0.05, 0.65, -2.67]]}, {"site": "O5", "mean": -2.55, "tensor": [[-3.09, -0.99, 0.6], [-1.0, -2.51, 0.44], [0.49, 0.51, -2.06]]}, {"site": "O6", "mean": -2.49, "tensor": [[-2.56, -0.22, 0.53], [-0.02, -2.38, 0.54], [0.44, 0.48, -2.53]]}]}, "structure": {"cell": {"a": 5.22, "b": 9.049, "c": 9.905}, "sites": [["Y", "4a", 0.0196, 0.103, 0.4656], ["Y", "4a", 0.0369, 0.2195, 0.8719], ["W", "4a", 0.0392, 0.495, 0.3471], ["O", "4a", 0.0827, 0.8439, 0.0307], ["O", "4a", 0.1749, 0.9528, 0.2965], ["O", "4a", 0.1831, 0.6374, 0.8194], ["O", "4a", 0.1932, 0.6392, 0.2365], ["O", "4a", 0.2307, 0.1129, 0.0679], ["O", "4a", 0.2525, 0.4102, 0.9936]], "relaxed_in": "r²SCAN", "starting_structure": "a measured one from the Crystallography Open Database"}, "ground_state": {"method": "r²SCAN", "program": "dft", "energy_above_hull_meV_per_atom": 16, "magnetic_order": "none"}, "notes_on_the_results": {"notes": ["The field's k-mesh was a little too coarse. So HSE06's response is corrected by two thirds of the change that r²SCAN shows from that mesh to a converged one, since HSE06's electronic permittivity changed by about that share in our tests. Uncorrected, the mean electronic permittivity is 4.03.", "The remaining notes are on the crystal's structure and ground state.", "The crystal lies 16 meV per atom above another structure of this formula, one from the Materials Project in space group P2/c."]}, "run_times": {"this_property": ["HSE06 single point (36 atoms, 8 k-points): 30 s on 16 vCPUs (AMD EPYC).", "HSE06 DFPT permittivity and Born charges with their ground state (36 atoms, 8 k-points): 22 min on 16 vCPUs (AMD EPYC).", "r²SCAN DFPT permittivity and Born charges with their ground state (36 atoms, 8 k-points): 1.9 min on 16 vCPUs (AMD EPYC).", "r²SCAN DFPT permittivity and Born charges with their ground state (36 atoms, 24 k-points, further k-points of its own for the field's response): 25 s on 16 vCPUs (AMD EPYC).", "Together these used 6.7 vCPU-hours."]}}